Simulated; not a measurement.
{"formula": "La2Pd4AuSn3", "space_group": "P-4m2", "property": "relaxed structure and formation energy", "method": {"name": "r²SCAN", "program": "dft", "known_error": "On alloys and other crystals with few anions or none in our tests, it missed measured formation enthalpies by 0.05 eV per atom and volumes by 1.5% on average. Its competing phases and elements may have used any of our builds. Put on one zero, their energies agreed within 0.13 meV per atom in nine of ten, but about one magnetic run in fifty ended in another state."}, "notes": ["A learned potential took the relaxation's first steps, and DFT finished it. No distortion of lower symmetry was looked for, except any that an order of spins or orbitals brings, so the crystal may be unstable against one.", "The values with spin–orbit coupling rest on a further run, with no atom moved. All the others leave it out.", "The hull is built from a list of measured and predicted phases of these elements, in the same method. Most of those were relaxed by a learned potential and then loosely by DFT, which in a few left the potential's cell as it was.", "In our tests the cohesive energies of 22 transition metals missed by 0.4 eV per atom on average, and a compound carries its elements' errors in proportion.", "The states at the Fermi level are averaged over about 0.1 eV.", "A label such as Pd1 counts that element's sites, in the structure's order.", "The formation energy is relative to double hcp La, fcc Pd (ferromagnetic in r²SCAN, unlike the real metal; the moments lower that metal by about 10 meV per Pd atom), fcc Au and grey Sn.", "Our list of phases has no other structure of this formula, so none was compared.", "r²SCAN puts grey tin, the reference for Sn, about 0.1 eV per atom too far below white tin, the metal (against the real difference in Mehl et al., arXiv:2010.07168). So a metal's formation energy can be about 0.1 eV too high for each Sn atom, as our fit to measured intermetallics also finds, with a wide scatter. That changes its energy above the hull only where elemental Sn is a competing phase."], "values": {"formation_energy_eV_per_atom": -0.801, "energy_above_hull_meV_per_atom": 35, "cohesive_energy_eV_per_atom": 4.55, "band_gap_eV": 0.0, "states_at_fermi_level_per_eV_per_atom": 0.6, "unenhanced_sommerfeld_coefficient_mJ_per_K2_per_mol_of_atoms": 1.41, "density_g_per_cm3": 9.32, "volume_Å3_per_atom": 22.38, "magnetic_order": "none", "formation_energy_with_spin_orbit_eV_per_atom": -0.799, "band_gap_with_spin_orbit_eV": 0.0, "states_at_fermi_level_with_spin_orbit_per_eV_per_atom": 0.6, "dimensions_of_bonding": 3, "is_polar": false, "nearest_neighbours_Å": {"Pd–Sn": 2.58, "Pd–Au": 2.7, "La–Pd": 3.43}, "neighbours": {"La": "8 Pd (4 at 3.43 and 4 at 3.58 Å), 2 Au at 3.47 Å and 6 Sn (2 at 3.47 and 4 at 3.52 Å) [1 more Sn at 4.11 Å]", "Pd1 and Pd2": "4 Sn at 2.65 Å, 4 Pd at 3.23 Å and 4 La at 3.58 Å", "Pd3": "3 Sn (1 at 2.58 and 2 at 2.70 Å), 2 Au at 2.70 Å and 4 La at 3.43 Å", "Au": "4 Pd at 2.70 Å, 4 Sn at 3.23 Å and 4 La at 3.47 Å [distorted cuboctahedron]", "Sn1": "4 Pd at 2.70 Å, 4 Au at 3.23 Å and 4 La at 3.47 Å [distorted cuboctahedron]", "Sn2": "5 Pd (1 at 2.58 and 4 at 2.65 Å) and 4 La at 3.52 Å [1 more La at 4.11 Å]"}, "lowest_mixture_of_other_formulas": [{"formula": "LaPd3Sn2", "space_group": "Pnma", "share_of_atoms": 0.4, "formation_energy_eV_per_atom": -0.813, "structure_is_by_analogy": true}, {"formula": "LaPd2Sn2", "space_group": "P4/nmm", "share_of_atoms": 0.333, "formation_energy_eV_per_atom": -0.861, "structure_is_by_analogy": true}, {"formula": "LaAu3", "space_group": "P2_1/m", "share_of_atoms": 0.133, "formation_energy_eV_per_atom": -0.774, "structure_is_from": "our own calculations"}, {"formula": "LaPd2Sn", "space_group": "Pnma", "share_of_atoms": 0.133, "formation_energy_eV_per_atom": -0.9, "structure_is_from": "Alexandria"}], "energy_above_that_mixture_meV_per_atom": 35}, "structure": {"cell": {"a": 4.562, "c": 10.754}, "sites": [["La", "2g", 0, 0.5, 0.2571], ["Pd", "1a", 0, 0, 0], ["Pd", "1b", 0.5, 0.5, 0], ["Pd", "2g", 0, 0.5, 0.6345], ["Au", "1c", 0.5, 0.5, 0.5], ["Sn", "1d", 0, 0, 0.5], ["Sn", "2g", 0, 0.5, 0.8745]], "relaxed_in": "r²SCAN", "before_relaxation": {"source": "a calculated one from the Alexandria database", "space_group": "P-4m2", "cell": {"a": 4.538, "c": 11.051}, "sites": [["La", "2g", 0, 0.5, 0.2592], ["Pd", "1a", 0, 0, 0], ["Pd", "1b", 0.5, 0.5, 0], ["Pd", "2g", 0, 0.5, 0.6394], ["Au", "1c", 0.5, 0.5, 0.5], ["Sn", "1d", 0, 0, 0.5], ["Sn", "2g", 0, 0.5, 0.8742]]}}, "notes_on_the_results": {"notes": ["No lower state came from starting with parallel or opposed spins."]}, "run_times": {"relaxation_and_ground_state": ["The learned potential PET-MAD, first guess at the structure, which DFT may not use (10 atoms): 8 s on 4 vCPUs (Intel Xeon).", "r²SCAN single point, 9 runs: from 14 s (10 atoms, 144 k-points, light settings) to 59 s (20 atoms, 72 k-points, spin-polarised, light settings) on 4 vCPUs (AMD EPYC), summing to 4.5 min.", "r²SCAN single point, 2 runs (20 atoms, 72 k-points, spin-polarised, light settings): 25 s each on 16 vCPUs (AMD EPYC).", "r²SCAN relaxation (10 atoms, 196 k-points, 6 steps): 14 s on 16 vCPUs (AMD EPYC).", "r²SCAN single point with band energies (10 atoms, 196 k-points, bands at 121 k-points): 16 s on 16 vCPUs (AMD EPYC).", "r²SCAN single point with density of states (10 atoms, 147 k-points, 1,176-point k-mesh for the density of states): 18 s on 16 vCPUs (AMD EPYC).", "r²SCAN+SOC single point with density of states (10 atoms, 147 k-points, 1,176-point k-mesh for the density of states): 48 s on 16 vCPUs (AMD EPYC).", "Together these used 57 vCPU-minutes."]}}